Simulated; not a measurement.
{"formula": "CaFeAuP", "space_group": "P4/nmm", "property": "Mössbauer parameters", "of": {"nucleus": "197Au"}, "method": {"name": "r²SCAN", "program": "dft", "known_error": "Those of linear gold(I) were 11 to 38% too small, and those of square-planar gold(III) up to 1.9 mm/s off, most of all where the measured one is near zero. These runs use the DFT code's usual PAW data, as the ground state did."}, "notes": ["The hyperfine field rests on the calculated magnetic order, leaves out its orbital and dipolar parts, which can be as large, and isn't given as a value. It has hardly been tested at this nucleus, and may be several times off.", "Spin–orbit coupling is left out, which can move the gradients at and beside Au. In our tests it moved some heavy elements' by next to nothing, and Bi's in Bi₂Se₃ by over half.", "The gradients are those of the magnetic state, whose order, uneven filling of the orbitals or slight distortion can give a site a gradient or an asymmetry that the structure's symmetry forbids.", "The line was fitted to shifts from −1.47 to +2.45 mm/s, so one outside that range may be further off.", "The remaining notes are on the crystal's structure and ground state.", "r²SCAN puts the magnetic metals Cr, Fe and Co too low in energy beside many of their compounds, so one that has been made can seem unstable, most of all where that element is among its competing phases.", "In square sheets of Fe in tetrahedra, r²SCAN gives moments that are too large, and often a gap. Real crystals with such sheets are mostly metals, with smaller moments or, as in FeSe and LiFeAs, no magnetic order.", "r²SCAN can give a metal moments that are too large, or that the real one lacks, and can choose the wrong order."], "caution": "The crystal's structure or ground state is in some doubt; see the notes after the results.", "values": {"sites": {"Au": {"isomer_shift_mm_per_s": null, "quadrupole_splitting_mm_per_s": 4.78, "Vzz_1e21_V_per_m2": 45.0, "asymmetry": 0.07, "Vzz_axis": "along c", "contact_hyperfine_field_T": null}}}, "structure": {"origin_choice": 2, "cell": {"a": 3.832, "c": 10.195}, "sites": [["Ca", "2c", 0.25, 0.25, 0.259], ["Fe", "2a", 0.75, 0.25, 0], ["Au", "2b", 0.75, 0.25, 0.5], ["P", "2c", 0.25, 0.25, 0.8737]], "relaxed_in": "r²SCAN", "starting_structure": "a calculated one from the Alexandria database"}, "ground_state": {"method": "r²SCAN", "program": "dft", "energy_above_hull_meV_per_atom": 28, "magnetic_order": "antiferromagnetic"}, "notes_on_the_results": {"notes": ["The parameters are for atoms at rest. Velocities are for the γ ray of 77.3 keV. The splitting has the sign of eQVzz, for the ground level's tabulated quadrupole moment Q of +547 mb (Stone, IAEA, INDC(NDS)-0833, 2021).", "At Au the isomer shift comes out as +4.33 mm/s.", "At Au the calculation gives a contact hyperfine field of size 4.1 T.", "By Löwdin's projections in the DFT code, Au's d orbitals hold 9.70 electrons, and dxy + dx²−y² − (dxz + dyz)/2 − dz² is −0.01, with z along the axis of Vzz. These counts move charge from anions to cations, so they compare only between sites with like neighbours, and to about 0.03 electron. A positive imbalance makes Vzz more positive, but uneven p orbitals, which aren't counted, often outweigh it.", "The isomer shift is against a source in Pt, from the density at the nucleus by a straight line that is fitted to the measured shifts of 12 sites. It misses those by nearly a fifth of their range, so the shift isn't given as a value.", "The remaining notes are on the crystal's structure and ground state.", "In its magnetic order, a distortion strains the crystal by up to 0.7%, which is averaged out in the structure that is given."]}, "run_times": {"this_property": ["r²SCAN single point with electric field gradients (16 atoms, 648 k-points, spin-polarised): 93 s on 16 vCPUs (Intel Xeon).", "r²SCAN single point with electric field gradients on a coarser k-mesh as a check (16 atoms, 294 k-points, spin-polarised): 48 s on 16 vCPUs (Intel Xeon).", "r²SCAN single point (16 atoms, 294 k-points, spin-polarised): 45 s on 16 vCPUs (AMD EPYC).", "Together these used 50 vCPU-minutes."]}}